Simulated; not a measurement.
{"formula": "NaLiAs2S4", "space_group": "P1", "property": "band gap", "method": {"name": "HSE06, without phonons or spin–orbit coupling, but for the values that name the coupling", "program": "dft", "known_error": "In our tests on 150 semiconductors to which it gave 1 to 4 eV, HSE06 missed the measured gap by 0.3 eV on average, and was up to about 1 eV too narrow in ionic ones."}, "notes": ["HSE06's band edges were sought on its k-mesh, at points where the ground state's bands lie at or near their edges, and where its own levels pointed to a narrower gap. So a place that symmetry doesn't fix is usually taken from those bands, and is only rough.", "Coordinates of k are in the reciprocal axes of the conventional cell."], "values": {"band_gap_eV": 2.12, "gap_type": "indirect, but nearly direct", "valence_top_at": "near k = (0.37, 0.53, 0.45)", "conduction_bottom_at": "zone-boundary point k = (0, 0.5, 0)", "least_direct_gap_eV": 2.13, "least_direct_gap_at": "near k = (0, 0.5, 0.19)", "band_gap_with_spin_orbit_eV": 2.1}, "structure": {"cell": {"a": 5.515, "b": 5.639, "c": 6.629, "alpha": 67.3, "beta": 68.73, "gamma": 89.73}, "sites": [["Na", "1a", 0, 0, 0], ["Li", "1a", 0.4954, 0.4662, 0.0154], ["As", "1a", 0.3216, 0.7432, 0.4414], ["As", "1a", 0.8242, 0.3166, 0.4348], ["S", "1a", 0.2186, 0.3178, 0.4931], ["S", "1a", 0.4757, 0.9533, 0.0558], ["S", "1a", 0.6965, 0.6673, 0.5321], ["S", "1a", 0.9656, 0.4796, 0.0487]], "relaxed_in": "r²SCAN", "starting_structure": "a calculated one from the Materials Project"}, "ground_state": {"method": "r²SCAN", "program": "dft", "energy_above_hull_meV_per_atom": 6, "band_gap_eV": 1.6, "magnetic_order": "none"}, "notes_on_the_results": {"notes": ["The gap with spin–orbit coupling is HSE06's, less the 0.02 eV that the coupling takes from the gap in r²SCAN on this structure."]}, "run_times": {"this_property": ["HSE06 single point with band energies (8 atoms, 4×4×4 k-mesh, bands at 6 k-points): 42 s on 16 vCPUs (AMD EPYC).", "r²SCAN+SOC single point with band energies (8 atoms, 4×4×4 k-mesh, with a search for the band edges over many further k-points): 20 s on 16 vCPUs (AMD EPYC).", "Together these used 17 vCPU-minutes.", "Of these, the runs added for a study of the band edges with spin–orbit coupling (methods run: r²SCAN+SOC) used 5.3 vCPU-minutes.", "A calculation may also rest on runs that weren't added for it."]}}